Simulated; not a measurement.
{"formula": "Ca2LaAgS4", "space_group": "P2/m", "property": "refractive index and optical absorption", "method": {"name": "r²SCAN by independent particles, moved to HSE06's gap, without excitons, local fields, phonons or spin–orbit coupling", "program": "dft", "known_error": "In our tests on 54 crystals with direct gaps over 1.2 eV, it missed the refractive index measured below the gap by 3% on average, while Abbe numbers were about a quarter too high, and absorption near the edge was often only half the measured."}, "notes": ["r²SCAN misplaces the f levels of La, so the transitions from or to them are unreliable.", "The onsets share the error of HSE06's gap. In our tests on 80 compounds of Cu or Ag, HSE06 missed the measured gap by 0.35 eV on average, and was usually too narrow.", "Coordinates of k are in the reciprocal axes of the conventional cell.", "The remaining notes are on the crystal's structure and ground state.", "r²SCAN puts Cu's and Ag's filled d levels too high, so such a compound's gap is typically 0.6 to 1.1 eV too narrow, and can close."], "structure": {"cell": {"a": 6.871, "b": 4.11, "c": 7.081, "beta": 109.26}, "sites": [["Ag", "1a", 0, 0, 0], ["Ca", "1f", 0, 0.5, 0.5], ["Ca", "1g", 0.5, 0, 0.5], ["La", "1e", 0.5, 0.5, 0], ["S", "2m", 0.2494, 0, 0.7441], ["S", "2n", 0.253, 0.5, 0.2553]], "relaxed_in": "r²SCAN", "starting_structure": "a calculated one from the Alexandria database"}, "values": {"refractive_index_at_long_wavelengths": 2.33, "electronic_permittivity": 5.42, "refractive_index_at_589_nm": 2.45, "refractive_index_at_589_nm_by_polarisation": {"at 40° from a": 2.42, "along b": 2.44, "at 21° from c": 2.49}, "birefringence_at_long_wavelengths": 0.055, "birefringence_at_589_nm": 0.064, "abbe_number": null, "onset_of_direct_absorption_at_1_per_μm_eV": 3.28, "onset_above_band_gap_eV": 1.14, "onset_of_direct_absorption_at_10_per_μm_eV": 3.75, "direct_absorption_at_589_nm_per_μm": 0, "efficiency_of_an_ideal_solar_cell_0.5_μm_thick_by_direct_absorption_percent": 2.6}, "ground_state": {"method": "r²SCAN", "program": "dft", "energy_above_hull_meV_per_atom": 80, "magnetic_order": "none"}, "notes_on_the_results": {"notes": ["Every transition is moved up by 0.59 eV, which makes the least direct gap 2.47 eV, as in HSE06. The band gap in HSE06 is 2.14 eV, and without phonons nothing is absorbed between the two.", "The transition across r²SCAN's least direct gap, at a point near k = (0.09, 0.03, −0.18), is forbidden or nearly so: its Kane energy 2|p|²/m is under 0.01 eV. The first transition at that point whose mean Kane energy is 1 eV or more lies 1.28 eV higher.", "Direct absorption that is under 1 per μm, but can still matter in a thick piece, begins at the least direct gap of 2.47 eV.", "Some polarisation reaches 1 per μm at 3.22 eV, and at 3.44 eV all of them do, a spread of 0.21 eV. The first polarisation lies at 51° from a and the last along b, 90° apart.", "Up to 9 eV, the mean ε₂, smoothed by 0.1 eV, has a peak of 9.7 at 7.1 eV.", "The mean index rises by 0.1060 from 656 to 486 nm, for an Abbe number of 13.7, which doesn't count, since the crystal absorbs at or near those wavelengths.", "Sunlight (AM1.5G) offers 11.8 mA/cm² above the band gap of 2.14 eV, of which a film 500 nm thick on a mirror, with no reflection at its front, absorbs 1.6 by direct transitions. With only the radiative loss of a perfect absorber with that gap, a film's efficiency would be 2.6%. With so indirect a gap a real film also absorbs with a phonon's help, as silicon does, and could be far more efficient."]}, "run_times": {"this_property": ["HSE06 single point with band energies (8 atoms, 54 k-points, bands at 9 k-points): 19 s on 16 vCPUs (Intel Xeon).", "r²SCAN single point with independent-particle optics (8 atoms, 96 k-points, 24-point k-mesh for the optics, 95 bands, k·p interpolation between the k-points): 63 s on 4 vCPUs (Intel Xeon).", "r²SCAN single point with independent-particle optics (8 atoms, 96 k-points, 1 k-point for the optics, 37 empty bands): 19 s on 4 vCPUs (Intel Xeon).", "Together these used 11 vCPU-minutes."]}}